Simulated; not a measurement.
{"formula": "Ag2CuAsO4", "space_group": "P1", "property": "orbital make-up of the electronic states", "method": {"name": "r²SCAN, with Löwdin's projections of the states", "program": "our DFT code", "known_error": "In our tests on 61 crystals, our DFT code and VASP agreed within 0.05 eV on a centre and 1 point on a share nine times in ten, but another choice of orbitals often changes a share by 10 to 60% of itself, and typically moves a centre by 0.1 eV, or by 0.3 for an early metal's d and 0.7 for a metal's p."}, "notes": ["Our DFT code projects the states on free atoms' orbitals, made orthogonal by Löwdin's method, and our own script averages over energy, so counts and shares are approximate.", "A shell's centre is the mean energy of the middle 80% of its filled states, over all its element's atoms, and its marks are the means around their 10% and 90% points. Its count includes its share of the bonds, so a formally empty shell has one too.", "What a shell has below the lowest energy that is counted, as in the 2s bands of N, O and F, is left out, so its count can be short.", "Energies are from the valence-band top, and states are counted down to −12 eV, or −17 for As 4s. A shell may have gaps between its marks, so its centre is a mean and needn't be a level. Weight in a distant band can pull a mark far out, and the centre too.", "The shares of the highest filled and the lowest empty state are means over any states that are degenerate with them. Those within 0.3 eV can differ, since a flatter band nearby can outweigh that state.", "The remaining notes are on the crystal's structure and ground state.", "r²SCAN binds monovalent Cu in oxides too weakly against divalent Cu and the metal, by about 0.1 eV for each Cu atom in our test against measurement. So it makes Cu₂O unstable against CuO and Cu, though the real one is stable.", "r²SCAN puts Cu's and Ag's filled d levels too high, so such a compound's gap is typically 0.8 to 1.5 eV too narrow, and can close."], "caution": "Some of these results are doubtful; see the notes after them.", "structure": {"cell": {"a": 4.998, "b": 5.058, "c": 5.294, "alpha": 63.7, "beta": 64.95, "gamma": 85.22}, "sites": [["Ag", "1a", 0, 0, 0], ["Ag", "1a", 0.1661, 0.7502, 0.5344], ["Cu", "1a", 0.3814, 0.6061, 0.9755], ["As", "1a", 0.7407, 0.3126, 0.4837], ["O", "1a", 0.0924, 0.2628, 0.2618], ["O", "1a", 0.5272, 0.9908, 0.6308], ["O", "1a", 0.6147, 0.5976, 0.2576], ["O", "1a", 0.753, 0.3794, 0.7667]], "relaxed_in": "r²SCAN", "starting_structure": "a calculated one from the Alexandria database"}, "values": {"filled_shells": {"Ag 4d": {"electrons_per_atom": 9.9, "centre_eV": -2.94, "lower_mark_eV": -4.5, "upper_mark_eV": -1.8}, "Cu 3d": {"electrons_per_atom": 9.6, "centre_eV": -1.18, "lower_mark_eV": -3.6, "upper_mark_eV": -0.4}, "As 4s": {"electrons_per_atom": 0.6, "centre_eV": -10.38, "lower_mark_eV": -10.5, "upper_mark_eV": -7.7}, "As 4p": {"electrons_per_atom": 1.2, "centre_eV": -6.72, "lower_mark_eV": -7.4, "upper_mark_eV": -3.3}, "O 2p": {"electrons_per_atom": 5.0, "centre_eV": -4.62, "lower_mark_eV": -7.7, "upper_mark_eV": -1.6}}, "shares_within_0.3_eV_of_the_valence_band_top_percent": {"Cu 3d": 56, "O 2p": 25, "Ag 4d": 10, "the rest": 9}, "shares_within_0.3_eV_of_the_conduction_band_bottom_percent": {"Cu 3d": 39, "O 2p": 16, "As 4s": 3, "Ag 4d": 2, "As 4p": 1, "the rest": 40}, "shares_of_the_highest_filled_state_percent": {"Cu 3d": 55, "O 2p": 29, "Ag 4d": 10, "the rest": 6}, "shares_of_the_lowest_empty_state_percent": {"Cu 3d": 53, "O 2p": 15, "Ag 4d": 3, "As 4s": 2, "As 4p": 1, "the rest": 26}}, "ground_state": {"method": "r²SCAN", "program": "our DFT code", "energy_above_hull_meV_per_atom": 71, "magnetic_order": "none"}, "notes_on_the_results": {"notes": ["The rest of the states lies in shells that aren't named, such as most elements' outer s, or in no orbital, as between the atoms. At the conduction-band bottom it is so large that the named shells are a poor description. Most metals' empty p shells aren't projected on, so their neighbours' counts and shares take in part of that weight."]}, "run_times": {"this_property": ["Our DFT code, r²SCAN single point with density of states (8 atoms, 7×7×7 k-mesh, 13×13×13 k-mesh for the density of states): 51 s on 16 vCPUs (AMD EPYC)."]}}